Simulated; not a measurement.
{"fragment": "Ru(CH2C(CH)CH2)", "formula": "RuC4H5", "face": "Ru(10-11)", "about": "Part of a network of reactions for the thermal atomic layer deposition of Ru on itself. The slab was cut from the crystal at rev-vdW-DF2's lattice (a = 2.711, c = 4.276 Å), and is 6.5 Å thick, with its lowest 50% of atoms held. In rev-vdW-DF2 its surface energy is 10% above that of the lowest face that was tried, (0001). In rev-vdW-DF2's tests of this slab with Cl, CO and an adatom, a finer k-mesh than the energies' moved an energy of adsorption by up to 0.02 eV (1.0%), a wider cell (where the site was the same) by 0.008 eV (0.4%), and more held layers by 0.09 eV (4.8%), where the percentages are of those energies' mean size.", "method": "Plane-wave PAW DFT. rev-vdW-DF2 made the structures and vibrations, from starts that learned potentials proposed, and r²SCAN+rVV10, optB88-vdW and RPBE are single points on those structures. optB88-vdW is close kin to rev-vdW-DF2, so their agreement shows little, and RPBE has no dispersion, so it binds large fragments too weakly. A star marks what is adsorbed. Each fragment is alone in its cell on a clean face, where a film that grows is crowded and rough. Energies are electronic, with no zero-point energy unless they say so. The slab is Ru56, with its lowest 28 atoms held, in a cell of 0.93 nm² by 22.5 Å, with a dipole correction. Its k-mesh is 2×2 shifted for structures and 3×3 for energies, which are extrapolated from a Gaussian smearing of 0.2 eV. Each energy had a search for lower electronic states. rev-vdW-DF2's also tested for a magnet, and the other methods have spin only where it found one. Free molecules and solids were relaxed in rev-vdW-DF2 too, in cells and meshes of their own, and each method has one cutoff for them and the slab. Atoms count as bonded within 1.22 times the sum of their covalent radii plus 0.1 Å, and hollows of different stacking aren't told apart. Wavenumbers are with the slab held still, so by the reduced mass the stretch of a bond to one of its atoms is too low, by up to about half where that atom is much the lighter.", "search": "The learned potential PET-MAD relaxed 112 starts, which were made by docking it at random sites. It then tried 96 changes to the lowest. Another learned potential relaxed 144 more starts. DFT relaxed 5 of the proposed structures.", "known_errors": ["Against 9 binding energies of H, O and small molecules on Ru, Rh and Ir, derived from measurements, the mean absolute error was 0.33 eV (29% of the mean size) in rev-vdW-DF2, 0.49 (43%) in r²SCAN+rVV10, 0.33 (29%) in optB88-vdW and 0.29 (25%) in RPBE. In rev-vdW-DF2, all of them were too strong. RPBE's error is mostly that of NH₃ and two alkanes, which it binds too weakly or not at all. In rev-vdW-DF2, 7 differences between them of over 0.2 eV (0.61 on average) were 25% off, and 100% had the right sign. So rev-vdW-DF2 missed our pass mark (0.2 eV and 25%, with differences under 50% off and 85% right in sign). Trends between faces are barely tested. No measured case had a halogen, a precursor or a large ligand, or was on Mo or a compound.", "In all 26 whole reactions that were checked against tabulated enthalpies (of metal halides, carbonyls and RuO₄), all four methods put the way from the gaseous precursor to the film too far uphill, by a mean 1.6 to 1.9 eV a molecule (47% to 57% of the mean size). Their spread doesn't show this error, and how it's shared among the steps is unknown.", "A random 75 early fragments were searched again, about three times as hard and from another seed. In rev-vdW-DF2 that found a state over 0.1 eV lower (3% of a mean formation energy) in 6 of them, by at most 0.8 eV. The larger ones among them had had about 50 to 65 starts on PET-MAD, where later ones have 112."], "first_starts_that_became_something_else_on_PET-MAD": {"Ru(CH2CCH2)(CH)*": 12, "Ru(CH2CCH2)* + CH*": 4, "Ru(CH2C)(CH2)(CH)*": 2, "Ru(CH2C)(CH)* + CH* + H*": 1, "others": 3}, "formation_energy_eV": {"reaction": "Ru(solid) + 4 CH4(g) → Ru(CH2C(CH)CH2)* + 5.5 H2(g)", "rev-vdW-DF2": 3.33, "r²SCAN+rVV10": 3.58, "optB88-vdW": 3.4, "RPBE": 4.86, "range": "1.53 eV, 40% of their mean size (0.25 eV without RPBE)", "signs": "agree"}, "in_rev-vdW-DF2": {"bonded": "Ru to 4 Ru; C to 3 Ru; C to 1 Ru (×2)", "bonds_to_the_slab_Å": {"Ru1–Ru(s)": [2.42, 2.43, 2.54, 2.66], "C2–Ru(s)": [2.07, 2.14, 2.38], "C4–Ru(s)": [2.31], "C8–Ru(s)": [2.15]}, "own_bonds_Å": {"C2–C4": 1.46, "Ru1–C5": 2.13, "C4–C5": 1.47, "C4–C8": 1.49}, "bader_charge_e": -0.56, "bader_charges_e": {"Ru1": 0.14, "C2": -0.4, "C4": -0.05, "C5": -0.2, "C8": -0.16}, "work_function_eV": {"clean": 5.2, "with_it": 4.52}, "d_band_centre_of_the_bonded_atoms_when_clean_eV": -1.38, "largest_move_of_a_slab_atom_Å": 0.14, "wavenumbers_cm-1": "93 128 142 176 195 255 340 386 424 475 529 569 613 619 697 805 876 964 976 1019 1055 1216 1246 1372 1385 2668 2906 2943 2993 3021", "poses_and_their_eV_above_it_on_the_structures_mesh": [["Ru to 4 Ru; C to 3 Ru; C to 1 Ru (×2)", 0.0], ["Ru to 5 Ru; C to 2 Ru (×2); C to 1 Ru", 0.13], ["Ru to 4 Ru; C to 3 Ru; C to 1 Ru (×2)", 0.27], ["Ru to 4 Ru; C to 3 Ru; C to 2 Ru; H to 1 Ru", 0.3], ["Ru to 4 Ru; C to 2 Ru (×2)", 0.39]], "structure_Å": "Ru1 0.00 0.00 1.53; C2 -2.44 -2.55 1.47; H3 -1.98 -3.41 2.03; C4 -2.32 -1.25 2.12; C5 -1.21 -0.91 3.03; H6 -1.45 -0.16 3.80; H7 -0.64 -1.76 3.42; C8 -3.41 -0.27 1.89; H9 -3.23 0.69 2.40; H10 -4.39 -0.68 2.16; Ru(s) 1.29 -1.30 -0.23; Ru(s) 1.36 1.42 -0.26; Ru(s) -1.32 -1.41 0.05; Ru(s) -1.25 1.47 0.07; Ru(s) -3.56 -2.71 -0.25; Ru(s) -1.33 -4.07 0.02; Ru(s) -3.56 0.04 -0.24"}, "run_times": ["a search for a fragment's poses with the learned potential PET-MAD (66 atoms): 600 s on 16 vCPUs (AMD EPYC).", "relaxations with a learned potential, and not DFT (66 atoms): 28 s on one shared H100.", "rev-vdW-DF2 relaxation of a slab, 6 runs (56 to 66 atoms): 27 to 623 s each on 16 vCPUs (AMD EPYC, Intel Xeon).", "rev-vdW-DF2 single point on a slab, with a search for lower electronic states, 3 runs (56 to 66 atoms): 19 to 334 s each on 16 vCPUs (AMD EPYC).", "r²SCAN+rVV10 single point on a slab, with a search for lower electronic states, 2 runs (56 to 66 atoms): 134 to 176 s each on 16 vCPUs (AMD EPYC).", "optB88-vdW single point on a slab, with a search for lower electronic states, 2 runs (56 to 66 atoms): 39 to 45 s each on 16 vCPUs (AMD EPYC).", "RPBE single point on a slab, with a search for lower electronic states, 2 runs (56 to 66 atoms): 39 to 65 s each on 16 vCPUs (AMD EPYC, Intel Xeon).", "rev-vdW-DF2 force constants of an adsorbate by finite differences in the DFT code, 2 runs (66 atoms): 432 to 756 s each on 16 vCPUs (AMD EPYC, Intel Xeon)."]}